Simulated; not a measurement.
{"series": "Hf adatoms on metals' hcp (10-10) faces", "what_changes": "the substrate's metal", "about": "These values are gathered from the members' own records, and the series may have further members that aren't given here. A pair of members is compared in the methods that have both. The methods disagree on it if two put it in opposite orders, each by more than any stated margin, and it's otherwise too close to tell if one is within that margin. Signs are counted likewise. A percentage is null where the mean size is within the margin. Agreement between methods doesn't show that they're right.", "quantities": [{"quantity": "barrier for hopping, in the easiest direction, in eV", "methods_and_checks": ["Plane-wave PAW in the DFT code. Sites and paths were searched on a learned potential that was corrected to each member's first method, and were converged in every semilocal one, while any hybrid's values are single points. A barrier for hopping is the highest saddle on the lowest route that was found from the adatom's lowest site to a copy of it, less that site's energy. On flat faces, mostly of metals, r²SCAN+rVV10's barriers have a median error of 26% against 87 measurements, which misses our mark of 20%."], "members": [{"member": "Co(10-10)", "note": "Its own record lists a doubt.", "RPBE": 0.074, "r²SCAN+rVV10": 0.058}, {"member": "Ru(10-10)", "note": "Its own record lists a doubt.", "PBEsol": 0.073, "r²SCAN+rVV10": 0.1, "RPBE": 0.073}], "agreement": {"margin": 0.02, "r²SCAN+rVV10 against RPBE": {"on_each_member's_sign": {"agree": 2, "disagree": 0}, "on_each_pair's_order": {"agree": 0, "disagree": 0, "too_close_to_tell": 1}, "mean_difference": 0.0055, "mean_absolute_difference_as_percent_of_the_mean_size": 29.3, "mean_absolute_difference_in_changes_between_members_as_percent_of_their_mean_size": null}}}, {"quantity": "barrier for hopping, in any other direction, in eV", "methods_and_checks": ["Plane-wave PAW in the DFT code. Sites and paths were searched on a learned potential that was corrected to each member's first method, and were converged in every semilocal one, while any hybrid's values are single points. A barrier for hopping is the highest saddle on the lowest route that was found from the adatom's lowest site to a copy of it, less that site's energy. On flat faces, mostly of metals, r²SCAN+rVV10's barriers have a median error of 26% against 87 measurements, which misses our mark of 20%."], "members": [{"member": "Co(10-10)", "note": "Its own record lists a doubt.", "RPBE": 1.193, "r²SCAN+rVV10": 1.328}, {"member": "Ru(10-10)", "note": "Its own record lists a doubt.", "PBEsol": 1.296, "r²SCAN+rVV10": 1.397, "RPBE": 1.154}], "agreement": {"margin": 0.02, "r²SCAN+rVV10 against RPBE": {"on_each_member's_sign": {"agree": 2, "disagree": 0}, "on_each_pair's_order": {"agree": 0, "disagree": 1}, "mean_difference": 0.189, "mean_absolute_difference_as_percent_of_the_mean_size": 16.1, "mean_absolute_difference_in_changes_between_members_as_percent_of_their_mean_size": 276.9}}}, {"quantity": "adsorption energy, in eV", "methods_and_checks": ["Plane-wave PAW in the DFT code. Sites and paths were searched on a learned potential that was corrected to each member's first method, and were converged in every semilocal one, while any hybrid's values are single points. An adsorption energy is from the clean slab and the free atom, and is negative where the atom binds. Against 26 measured adsorption energies of metal atoms, nearly all on metals, r²SCAN+rVV10's median error is 26% (0.53 eV; always guessing the measured median gives 15%), and it binds too strongly in 21. That misses our mark of 10%."], "members": [{"member": "Co(10-10)", "note": "Its own record lists a doubt.", "RPBE": -6.031, "r²SCAN+rVV10": -6.697}, {"member": "Ru(10-10)", "note": "Its own record lists a doubt.", "PBEsol": -8.149, "r²SCAN+rVV10": -7.789, "RPBE": -6.812}], "agreement": {"margin": 0.02, "all methods": {"on_each_member's_sign": {"agree": 2, "disagree": 0}, "on_each_pair's_order": {"agree": 1, "disagree": 0}}, "r²SCAN+rVV10 against RPBE": {"on_each_member's_sign": {"agree": 2, "disagree": 0}, "on_each_pair's_order": {"agree": 1, "disagree": 0}, "mean_difference": -0.821, "mean_absolute_difference_as_percent_of_the_mean_size": 12.8, "mean_absolute_difference_in_changes_between_members_as_percent_of_their_mean_size": 39.8}}}]}